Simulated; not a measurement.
{"formula": "C8H12Br2O", "space_group": "P-1", "property": "relaxed structure and formation energy", "method": {"name": "r²SCAN+rVV10", "program": "dft", "known_error": "On molecular and organic crystals with hydrogen in our tests, none with a Hubbard U, it put 14 formation energies 0.1 eV per atom below their measured enthalpies, and made volumes 5% too small, on average. Its competing phases and elements may have used any of our builds. Put on one zero, their energies agreed within 0.13 meV per atom in nine of ten, but about one magnetic run in fifty ended in another state."}, "notes": ["The hull is built from a list of measured and predicted phases of these elements, in the same method. Most of those were relaxed by a learned potential and then loosely by DFT, which in a few left the potential's cell as it was.", "The formation energy leaves out zero-point energy, which matters with so much hydrogen.", "The cohesive energy is relative to free atoms, and not to free molecules.", "An organic compound can lie far above the hull and still keep, since its bonds change only over high barriers.", "The groups are judged by their atoms' distances, and leave out bonds to metals.", "A label such as C1 counts that element's sites, in the structure's order.", "The formation energy is relative to graphite, H₂ molecules, O₂ molecules and solid Br₂.", "Our list of phases has no other structure of this formula, so none was compared.", "In a crystal of molecules, the gap in r²SCAN+rVV10 was typically 35 to 45% narrower than by G₀W₀ in our tests."], "values": {"formation_energy_eV_per_atom": -0.187, "energy_above_hull_meV_per_atom": 128, "cohesive_energy_eV_per_atom": 4.34, "band_gap_eV": 4.72, "gap_is_direct": false, "least_direct_gap_eV": 4.77, "density_g_per_cm3": 2.18, "volume_Å3_per_atom": 9.42, "magnetic_order": "none", "covalent_groups_of_non_metals_per_formula_unit": {"C8H12Br2O": 1}, "dimensions_of_bonding": 0, "is_polar": false, "nearest_neighbours_Å": {"C–H": 1.09, "C–O": 1.44, "C–Br": 1.99}, "neighbours": {"C1, C2, C7 and C8": "2 H at 1.09 to 1.10 Å (106 to 108° apart) and 2 C at 1.52 to 1.54 Å (C–C–C 103 to 117°)", "C3 and C4": "1 H at 1.09 Å, 1 O at 1.44 Å and 2 C at 1.52 to 1.54 Å", "C5 and C6": "1 H at 1.09 Å, 2 C at 1.52 to 1.53 Å (C–C–C 116 to 118°) and 1 Br at 1.99 to 2.00 Å", "H1, H2, H3, H4, H5, H6, H7, H8, H9, H10, H11 and H12": "1 C at 1.09 to 1.10 Å", "O": "2 C at 1.44 Å (108° apart)", "Br1 and Br2": "1 C at 1.99 to 2.00 Å"}, "lowest_mixture_of_other_formulas": [{"formula": "CH4", "space_group": "I-43m", "share_of_atoms": 0.435, "formation_energy_eV_per_atom": -0.258, "structure_is_from": "the Materials Project"}, {"formula": "C", "share_of_atoms": 0.261}, {"formula": "(H3O)Br", "space_group": "R3m", "share_of_atoms": 0.217, "formation_energy_eV_per_atom": -0.827, "structure_is_from": "the Materials Project"}, {"formula": "HBr", "space_group": "Cmc2_1", "share_of_atoms": 0.087, "formation_energy_eV_per_atom": -0.264, "structure_is_from": "the Materials Project"}], "energy_above_that_mixture_meV_per_atom": 128}, "measured": ["Measured at an unlisted temperature: a = 7.656 Å, b = 7.801 Å, c = 8.547 Å, α = 111.95°, β = 99.76° and γ = 90.09° (Hegemann et al., Acta Crystallographica C, 1997; COD 2006843). The relaxed volume is 6.9% smaller. In the measured cell, the relaxed fractional coordinates put every atom but H within 0.13 Å of its measured place, and every H within 0.28 Å. A measured place of H is often rough, above all where it was found with X-rays, which hardly see H and put it too near the atom that it is bonded to.", "Measured: volume 10.12 Å³/atom (293 K, diffraction)."], "structure": {"cell": {"a": 7.489, "b": 7.595, "c": 8.355, "alpha": 111.75, "beta": 100.22, "gamma": 89.91}, "sites": [["C", "2i", 0.002, 0.268, 0.1181], ["C", "2i", 0.0299, 0.7838, 0.7283], ["C", "2i", 0.1425, 0.297, 0.4084], ["C", "2i", 0.1469, 0.4361, 0.2024], ["C", "2i", 0.3057, 0.1743, 0.3911], ["C", "2i", 0.3269, 0.4128, 0.1361], ["C", "2i", 0.3834, 0.1209, 0.2244], ["C", "2i", 0.4622, 0.2961, 0.2046], ["H", "2i", 0.0569, 0.9356, 0.7627], ["H", "2i", 0.0489, 0.1499, 0.0172], ["H", "2i", 0.1213, 0.6896, 0.9455], ["H", "2i", 0.0909, 0.5657, 0.1935], ["H", "2i", 0.117, 0.3393, 0.5419], ["H", "2i", 0.1436, 0.7117, 0.6728], ["H", "2i", 0.2826, 0.0373, 0.1086], ["H", "2i", 0.3911, 0.5522, 0.164], ["H", "2i", 0.4146, 0.2436, 0.504], ["H", "2i", 0.4377, 0.7463, 0.8807], ["H", "2i", 0.4937, 0.0293, 0.2348], ["H", "2i", 0.4625, 0.6091, 0.6668], ["O", "2i", 0.1913, 0.4691, 0.3868], ["Br", "2i", 0.2397, 0.9383, 0.424], ["Br", "2i", 0.2741, 0.3035, 0.8739]], "relaxed_in": "r²SCAN+rVV10", "before_relaxation": {"source": "a measured one from the Crystallography Open Database", "space_group": "P-1", "cell": {"a": 7.656, "b": 7.801, "c": 8.547, "alpha": 111.95, "beta": 99.76, "gamma": 90.09}, "sites": [["C", "2i", 0.0118, 0.2745, 0.1311], ["C", "2i", 0.017, 0.7848, 0.7222], ["C", "2i", 0.1498, 0.2934, 0.4106], ["C", "2i", 0.1573, 0.4327, 0.2127], ["C", "2i", 0.3069, 0.172, 0.3919], ["C", "2i", 0.3315, 0.4056, 0.1439], ["C", "2i", 0.3803, 0.1194, 0.2269], ["C", "2i", 0.4595, 0.2868, 0.2058], ["H", "2i", 0.0301, 0.9187, 0.7605], ["H", "2i", 0.0494, 0.1723, 0.0396], ["H", "2i", 0.0966, 0.6836, 0.9154], ["H", "2i", 0.1081, 0.5451, 0.2033], ["H", "2i", 0.1214, 0.3239, 0.5251], ["H", "2i", 0.1215, 0.7331, 0.6771], ["H", "2i", 0.2855, 0.0575, 0.13], ["H", "2i", 0.3927, 0.5287, 0.1817], ["H", "2i", 0.404, 0.2394, 0.4866], ["H", "2i", 0.4592, 0.7568, 0.8741], ["H", "2i", 0.4711, 0.0327, 0.2265], ["H", "2i", 0.4708, 0.6347, 0.6843], ["O", "2i", 0.2003, 0.4611, 0.3923], ["Br", "2i", 0.2401, 0.9455, 0.4242], ["Br", "2i", 0.276, 0.3073, 0.8898]]}}, "notes_on_the_results": {"notes": ["DFT reaches this structure both by itself and after a learned potential has taken the relaxation's first steps. No distortion of lower symmetry was looked for, except any that an order of spins or orbitals brings, so the crystal may be unstable against one.", "Its volume ends 7% smaller than in the measured structure from which it began. The calculation leaves out thermal and zero-point expansion.", "The strongest bonds, judged by their lengths, form separate C₈H₁₂OBr₂ groups, and the shortest contact between those is H–H at 2.16 Å. Between atoms other than H it is C–O at 3.39 Å.", "No moments survive from a start with parallel spins.", "The band gap is indirect, from a point near k = (0.31, 0.3, −0.67) to a point near k = (0.02, 0.43, −0.28). The least direct gap lies at the zone-boundary point k = (0.5, 0.5, −0.5). Here k is in the reciprocal axes of the conventional cell."]}, "run_times": {"relaxation_and_ground_state": ["The learned potential PET-MAD, first guess at the structure, which DFT may not use (46 atoms): 33 s on 4 vCPUs (AMD EPYC).", "r²SCAN+rVV10 single point, 2 runs (46 atoms, 3×3×3 k-mesh, spin-polarised): 11 to 18 s each on 16 vCPUs (AMD EPYC).", "r²SCAN+rVV10 relaxation, 4 runs (46 atoms): from 13 s (18 k-points, 9 steps) to 20 s (3×3×3 k-mesh, 11 steps) on 16 vCPUs (AMD EPYC), summing to 63 s.", "r²SCAN+rVV10 single point with band energies, 2 runs (46 atoms, 3×3×3 k-mesh): 9 s (bands at 38 k-points) and 12 s (bands at 78 k-points) on 16 vCPUs (AMD EPYC).", "Together these used 32 vCPU-minutes."]}}